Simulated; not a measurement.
{"formula": "Ca2AuN", "space_group": "Cmcm", "property": "phonon spectrum", "method": {"name": "harmonic phonons by finite displacements in r²SCAN", "program": "The DFT code for the forces and phonopy 4.13 for the interpolation, with our own scripts for the force constants and sums", "known_error": "In our tests on crystals that r²SCAN makes metals without moments, the entropy at 298 K was typically 2% from the measured one and at worst 13% too low (13 crystals), the highest optical frequency at Γ, without any longitudinal shift, typically 4% and at worst 14% (14), and the zone's boundary wasn't tested."}, "notes": ["The force constants are from frozen waves at 13 distinct wavevectors, on a superlattice that is at least 12 Å across. The softest waves were calculated again with more k-points.", "The electrons are smeared by 0.15 eV, which weakens any anomaly that comes from the Fermi surface.", "The sums over the modes are given whether or not the crystal survives to each temperature, and leave out anharmonicity, thermal expansion and the electrons' part.", "The k-points can move a metal's low modes far: in our tests a denser mesh raised one by half in one metal, and made a large imaginary one real in another.", "An instability that the Fermi surface causes between the calculated wavevectors could be missed, as could a weak one to a uniform strain.", "The Debye temperature is that of a Debye spectrum with the same mean frequency, and can lie far from the usual one, which rests on the sound waves.", "The dispersion's lines are in the reciprocal axes of the conventional cell, and run from Γ up to the wave that doubles the primitive cell. A point with * is interpolated, which is least sure for the lowest branches, and can make a real mode imaginary.", "Wavevectors q are in the reciprocal axes of the conventional cell. After ≡ comes the shortest equivalent one.", "The values leave out spin–orbit coupling."], "caution": "Some of these results are doubtful; see the notes after them.", "structure": {"cell": {"a": 3.532, "b": 18.121, "c": 4.915}, "sites": [["Ca", "4c", 0, 0.1044, 0.25], ["Ca", "4c", 0, 0.2838, 0.25], ["Au", "4c", 0, 0.4596, 0.25], ["N", "4c", 0, 0.6933, 0.25]], "relaxed_in": "r²SCAN", "starting_structure": "a measured one from the Crystallography Open Database"}, "values": {"has_imaginary_modes": null, "highest_frequency_cm-1": 481, "optical_frequencies_at_gamma_cm-1": [24, 63, 72, 73, 91, 109, 136, 153, 169, 178, 181, 194, 256, 277, 282, 298, 331, 334, 351, 404, 470], "frequencies_at_zone_boundary_cm-1": {"q = (1/2, 1/2, 1/2)": [4, 4, 57, 57, 84, 84, 142, 142, 186, 186, 188, 188, 223, 223, 238, 238, 304, 304, 320, 320, 343, 343, 471, 471], "q = (1/2, 1/2, 0)": [16, 30, 49, 60, 69, 98, 152, 159, 172, 173, 198, 199, 201, 204, 232, 263, 279, 280, 286, 292, 339, 342, 468, 469], "q = (1, 0, 0) ≡ (0, 1, 0)": [21, 30, 33, 53, 56, 57, 73, 99, 102, 137, 149, 169, 182, 184, 194, 252, 275, 282, 301, 330, 334, 347, 444, 470], "q = (1, 0, 1/2) ≡ (0, 1, 1/2)": [38, 38, 56, 56, 84, 84, 118, 118, 119, 119, 175, 175, 181, 181, 200, 200, 283, 283, 336, 336, 354, 354, 459, 459], "q = (0, 0, 1/2)": [38, 38, 56, 56, 81, 81, 119, 119, 126, 126, 166, 166, 174, 174, 201, 201, 290, 290, 336, 336, 351, 351, 460, 460]}, "dispersion_cm-1": {"(ζ, 0, 0)": {"ζ = 0": [0, 0, 0, 24, 63, 72, 73, 91, 109, 136, 153, 169, 178, 181, 194, 256, 277, 282, 298, 331, 334, 351, 404, 470], "ζ = 1/4*": [20, 32, 41, 47, 72, 95, 109, 112, 153, 160, 176, 187, 189, 201, 228, 259, 266, 271, 296, 324, 358, 391, 414, 457], "ζ = 1/2": [17, 29, 49, 60, 69, 98, 152, 159, 172, 173, 196, 200, 200, 204, 232, 263, 279, 280, 286, 292, 339, 342, 468, 469], "ζ = 3/4*": [21, 27, 42, 57, 70, 94, 113, 120, 145, 156, 179, 182, 197, 208, 229, 255, 266, 272, 297, 318, 371, 387, 420, 455], "ζ = 1": [21, 30, 33, 53, 56, 57, 73, 99, 102, 137, 149, 169, 182, 184, 194, 252, 275, 282, 301, 330, 334, 347, 444, 470]}, "(0, ζ, 0)": {"ζ = 0": [0, 0, 0, 24, 63, 72, 73, 91, 109, 136, 153, 169, 178, 181, 194, 256, 277, 282, 298, 331, 334, 351, 404, 470], "ζ = 1/4*": [9, 11, 19, 24, 62, 70, 73, 93, 108, 136, 152, 169, 179, 182, 194, 255, 277, 282, 298, 331, 334, 350, 412, 470], "ζ = 1/2": [17, 22, 25, 37, 59, 65, 73, 97, 105, 136, 151, 169, 180, 183, 194, 254, 276, 282, 299, 330, 334, 349, 428, 470], "ζ = 3/4*": [21, 28, 30, 51, 55, 60, 73, 101, 101, 137, 149, 169, 181, 184, 194, 253, 275, 282, 301, 330, 334, 348, 441, 470], "ζ = 1": [21, 30, 33, 53, 56, 57, 73, 99, 102, 137, 149, 169, 182, 184, 194, 252, 275, 282, 301, 330, 334, 347, 444, 470]}, "(0, 0, ζ)": {"ζ = 0": [0, 0, 0, 24, 63, 72, 73, 91, 109, 136, 153, 169, 178, 181, 194, 256, 277, 282, 298, 331, 334, 351, 404, 470], "ζ = 1/8*": [8, 24, 28, 33, 62, 72, 88, 88, 113, 140, 153, 168, 173, 179, 193, 261, 264, 291, 308, 332, 334, 355, 408, 467], "ζ = 1/4*": [22, 34, 42, 47, 67, 75, 84, 119, 123, 144, 155, 162, 166, 175, 189, 247, 273, 297, 326, 334, 335, 361, 422, 464], "ζ = 3/8*": [33, 38, 52, 54, 78, 83, 90, 122, 136, 139, 160, 167, 168, 175, 181, 226, 284, 295, 335, 337, 340, 359, 443, 464], "ζ = 1/2": [38, 38, 56, 56, 81, 81, 119, 119, 126, 126, 166, 166, 174, 174, 201, 201, 290, 290, 336, 336, 351, 351, 460, 460]}}, "density_of_states": {"bin_width_cm-1": 25, "percent_of_modes": [4, 7, 8, 7, 4, 6, 9, 10, 6, 3, 6, 6, 5, 4, 4, 3, 1, 2, 5, 1]}, "mean_frequency_cm-1": 205, "mean_frequency_by_element_cm-1": {"Ca": 203, "Au": 56, "N": 358}, "debye_temperature_of_the_mean_frequency_K": 393, "widest_gap_cm-1": 0, "zero_point_energy_meV_per_atom": 38.1, "vibrational_free_energy_meV_per_atom": {"50 K": 37, "100 K": 32, "200 K": 12, "298 K": -18, "600 K": -150, "1000 K": -385}, "vibrational_entropy_J_per_K_mol_atoms": {"50 K": 5.8, "100 K": 12.9, "200 K": 24.7, "298 K": 33.3, "600 K": 49.8, "1000 K": 62.3}, "isochoric_heat_capacity_J_per_K_mol_atoms": {"50 K": 7.1, "100 K": 13.7, "200 K": 20.2, "298 K": 22.5, "600 K": 24.3, "1000 K": 24.7}, "isochoric_specific_heat_at_298_K_J_per_g_K": 0.309, "mean_on_site_force_constant_N_per_m": {"Ca": 108, "Au": 46, "N": 112}, "rms_displacement_along_one_axis_at_298_K_Å": null, "rms_displacement_along_one_axis_at_0_K_Å": null, "rms_displacement_by_axis_at_298_K_Å": null}, "ground_state": {"method": "r²SCAN", "program": "dft", "energy_above_hull_meV_per_atom": 0, "magnetic_order": "none"}, "notes_on_the_results": {"notes": ["The mode of 4 cm⁻¹ at q = (1/2, 1/2, 1/2) is within the calculation's noise of zero, and so might be imaginary.", "The zone's boundary is listed only where a wave doubles the cell. The softest mode there has 97% of its kinetic energy on Au, and moves the atoms mostly along a. Au moves furthest.", "The spectrum has no gap wider than 6 cm⁻¹.", "A mode at Γ or on the zone's boundary is too soft, beside the calculation's noise, to be sure of its frequency or that it's real, so the displacements are unsettled and may be far off, and the sums at 50 to 200 K are less sure than the rest.", "It's calculated as a metal, without LO–TO splitting, so if the real crystal has a gap, the top of each band of modes may be too low.", "The remaining notes are on the crystal's structure and ground state.", "The ground state's bands, in r²SCAN, touch or overlap only slightly, and that functional can close a real gap."]}, "run_times": {"this_property": ["r²SCAN single point, 89 runs: from 19 s (8 atoms, 1,600 k-points) to 5.4 min (64 atoms, 96 k-points) on 16 vCPUs (AMD EPYC), summing to 3.0 h.", "phonopy, phonon spectrum and thermal properties from given force constants (8 atoms): 2 s on 4 vCPUs (AMD EPYC).", "phonopy, phonon density of states from given force constants (8 atoms): 1 s on 4 vCPUs (AMD EPYC).", "phonopy, phonon dispersion from given force constants (8 atoms): 2 s on 4 vCPUs (AMD EPYC).", "Together these used 48 vCPU-hours."]}}